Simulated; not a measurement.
{"formula": "Rb3SbCl6", "space_group": "P2_1/c", "property": "Mössbauer parameters", "of": {"nucleus": "121Sb"}, "method": {"name": "r²SCAN+rVV10", "program": "dft", "known_error": "In our tests its isomer shifts missed 16 measured ones by 0.5 mm/s on average, and its quadrupole couplings missed 83 measured ones of various elements, three of them Sb's, by 10% in the median."}, "notes": ["The parameters are for atoms at rest. Velocities are for the γ ray of 37.13 keV. The coupling is eQVzz, for the ground level's tabulated quadrupole moment Q of −543 mb (Stone, IAEA, INDC(NDS)-0833, 2021).", "The isomer shift is against InSb, from the density at the nucleus by a straight line that is fitted to the measured shifts of 16 sites. In our tests that line put InSb itself at +0.47 mm/s, and not at zero. How well it ranks similar crystals hasn't been tested.", "Spin–orbit coupling is left out, which can move the gradients at and beside Sb. In our tests it moved some heavy elements' by next to nothing, and Bi's in Bi₂Se₃ by over half.", "Where the asymmetry is near 1, the signs and Vzz's axis say little.", "The remaining notes are on the crystal's structure and ground state.", "The gap of a halide in r²SCAN+rVV10 is typically 25 to 35% too narrow, by our tests.", "With spin–orbit coupling a gap in r²SCAN+rVV10 is usually too narrow, so it needn't be nearer the real one than the gap without."], "caution": "The crystal's structure or ground state is in some doubt; see the notes after the results.", "structure": {"cell": {"a": 7.469, "b": 8.212, "c": 12.934, "beta": 123.26}, "sites": [["Rb", "2a", 0, 0, 0], ["Rb", "4e", 0.2128, 0.0837, 0.747], ["Sb", "2d", 0.5, 0, 0.5], ["Cl", "4e", 0.1559, 0.168, 0.4486], ["Cl", "4e", 0.2733, 0.7237, 0.4297], ["Cl", "4e", 0.3999, 0.0517, 0.2719]], "relaxed_in": "r²SCAN+rVV10", "starting_structure": "a calculated one from the Alexandria database"}, "values": {"sites": {"Sb": {"isomer_shift_mm_per_s": -10.87, "quadrupole_coupling_mm_per_s": -0.55, "Vzz_1e21_V_per_m2": 1.25, "asymmetry": 0.87, "Vzz_axis": "towards a neighbouring Cl"}}}, "ground_state": {"method": "r²SCAN+rVV10", "program": "dft", "energy_above_hull_meV_per_atom": 22, "magnetic_order": "none"}, "notes_on_the_results": {"notes": ["By Löwdin's projections, Sb's valence shell holds 1.96 s and 1.90 p electrons, of which the p orbital along the axis of Vzz holds 0.63 electrons, and the two across it 0.64 each on average. These counts move charge from anions to cations, so they compare only between sites with like neighbours, and to about 0.03 electron. In our tests an imbalance of under 0.2 electron followed the gradient poorly. In a few test crystals an s electron was worth about −19 mm/s of shift, and a p electron +1.", "The remaining notes are on the crystal's structure and ground state.", "The crystal lies 22 meV per atom above another structure of this formula, one built by analogy with a form of Rb₃SmCl₆, in space group C2/c."]}, "run_times": {"this_property": ["r²SCAN+rVV10 single point with electric field gradients (20 atoms, 60 k-points): 11 s on 16 vCPUs (Intel Xeon).", "r²SCAN+rVV10 single point (20 atoms, 60 k-points): 15 s on 16 vCPUs (Intel Xeon).", "Together these used 6.9 vCPU-minutes."]}}